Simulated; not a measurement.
{"formula": "Ba2HgSbP", "space_group": "P2_1/m", "property": "band gap", "method": {"name": "HSE06, without phonons or spin–orbit coupling, but for the values that name the coupling", "program": "dft", "known_error": "In our tests on 27 semiconductors to which it gave under 1 eV, HSE06 missed the measured gap by 0.2 eV on average."}, "notes": ["HSE06's band edges were sought on its k-mesh, at points where the ground state's bands lie at or near their edges, and where its own levels pointed to a narrower gap. So a place that symmetry doesn't fix is usually taken from those bands, and is only rough.", "The change that spin–orbit coupling makes to the gap is from HSE06 made self-consistent with it.", "In our tests on 16 gaps under 4 eV, HSE06 with the coupling was 0.2 eV narrower than measured on average, and it can be 1 eV narrower in an ionic crystal.", "Coordinates of k are in the reciprocal axes of the conventional cell."], "structure": {"cell": {"a": 7.942, "b": 4.709, "c": 9.798, "beta": 106.19}, "sites": [["Ba", "2e", 0.1886, 0.25, 0.3957], ["Ba", "2e", 0.2311, 0.25, 0.9714], ["Hg", "2e", 0.5169, 0.25, 0.7357], ["Sb", "2e", 0.6921, 0.25, 0.303], ["P", "2e", 0.8397, 0.25, 0.8256]], "relaxed_in": "r²SCAN+rVV10", "starting_structure": "a calculated one from the Alexandria database"}, "values": {"band_gap_eV": 0.73, "gap_type": "indirect, but nearly direct", "valence_top_at": "Γ", "conduction_bottom_at": "near k = (0.28, 0.5, −0.19)", "least_direct_gap_eV": 0.76, "least_direct_gap_at": "Γ", "band_gap_with_spin_orbit_eV": 0.66, "gap_type_with_spin_orbit": "indirect", "least_direct_gap_with_spin_orbit_eV": 0.75}, "ground_state": {"method": "r²SCAN+rVV10", "program": "dft", "energy_above_hull_meV_per_atom": 12, "band_gap_eV": 0.45, "band_gap_with_spin_orbit_eV": 0.39, "magnetic_order": "none"}, "notes_on_the_results": {"notes": ["The coupling changes the ground state's gap by at most a third, and on average narrows its direct gaps by under a third of the least one, so the bands are taken not to be inverted by it."]}, "run_times": {"this_property": ["HSE06 single point with band energies, 3 runs (10 atoms, bands at 6 k-points): from 18 s (12 k-points) to 41 s (30 k-points) on 16 vCPUs (Intel Xeon), summing to 96 s.", "HSE06+SOC single point with band energies (10 atoms, 30 k-points, bands at 2 k-points): 97 s on 32 vCPUs (Intel Xeon).", "Together these used 77 vCPU-minutes."]}}